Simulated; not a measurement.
{"formula": "K5NaI6", "space_group": "C2/m", "property": "band gap", "method": {"name": "HSE06, without phonons or spin–orbit coupling, but for the values that name the coupling", "program": "dft"}, "notes": ["The change that spin–orbit coupling makes to the gap is from HSE06 made self-consistent with it."], "structure": {"cell": {"a": 8.468, "b": 14.659, "c": 8.459, "beta": 109.53}, "sites": [["K", "2a", 0, 0, 0], ["K", "4g", 0, 0.329, 0], ["K", "4h", 0, 0.1655, 0.5], ["Na", "2d", 0, 0.5, 0.5], ["I", "4i", 0.2627, 0, 0.7432], ["I", "8j", 0.2396, 0.3402, 0.7406]], "relaxed_in": "r²SCAN+rVV10", "starting_structure": "a calculated one from the Alexandria database"}, "values": {"band_gap_eV": 4.92, "gap_type": "direct", "valence_top_at": "Γ", "conduction_bottom_at": "Γ", "least_direct_gap_eV": 4.92, "band_gap_with_spin_orbit_eV": 4.58, "least_direct_gap_with_spin_orbit_eV": 4.58}, "ground_state": {"method": "r²SCAN+rVV10", "program": "dft", "energy_above_hull_meV_per_atom": 8, "band_gap_eV": 4.49, "band_gap_with_spin_orbit_eV": 4.17, "magnetic_order": "none"}, "notes_on_the_results": {"on_the_method": {"known_error": "In our tests on ten ionic halides to which it gave 4 to 6 eV, HSE06 was 1.1 to 2.6 eV narrower than the measured band gap."}}, "run_times": {"this_property": ["HSE06 single point with band energies (12 atoms, 18 k-points, bands at 4 k-points): 22 s on 16 vCPUs (Intel Xeon).", "HSE06 single point (12 atoms, 8 k-points): 6 s on 16 vCPUs (AMD EPYC).", "HSE06+SOC single point (12 atoms, 8 k-points): 62 s on 16 vCPUs (Intel Xeon).", "Together these used 24 vCPU-minutes."]}}